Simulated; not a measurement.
{"formula": "ScP5", "space_group": "P2_1/m", "property": "relaxed structure and formation energy", "method": {"name": "r²SCAN", "program": "dft", "known_error": "On compounds other than oxides and halides in our tests, it missed measured formation enthalpies by 0.06 eV per atom and volumes by 1.6% on average. Its competing phases and elements may have used any of our builds. Put on one zero, their energies agreed within 0.13 meV per atom in nine of ten, but about one magnetic run in fifty ended in another state."}, "notes": ["A learned potential took the relaxation's first steps, and DFT finished it. No distortion of lower symmetry was looked for, except any that an order of spins or orbitals brings, so the crystal may be unstable against one.", "The hull is built from a list of measured and predicted phases of these elements, in the same method. Most of those were relaxed by a learned potential and then loosely by DFT, which in a few left the potential's cell as it was.", "In our tests the cohesive energies of 22 transition metals missed by 0.4 eV per atom on average, and a compound carries its elements' errors in proportion.", "A label such as P1 counts that element's sites, in the structure's order.", "The formation energy is relative to hcp Sc (ferromagnetic in r²SCAN, unlike the real metal; the moments lower that metal by about 40 meV per Sc atom) and black P (measured enthalpies usually start from red P or else from white P, which lies higher).", "Our list of phases has no other structure of this formula, so none was compared."], "caution": "Some of these results are doubtful; see the notes after them.", "values": {"formation_energy_eV_per_atom": -0.533, "energy_above_hull_meV_per_atom": 44, "cohesive_energy_eV_per_atom": 4.03, "band_gap_eV": 0.44, "gap_is_direct": false, "least_direct_gap_eV": 0.86, "density_g_per_cm3": 2.95, "volume_Å3_per_atom": 18.72, "magnetic_order": "none", "dimensions_of_bonding": 3, "is_polar": false, "nearest_neighbours_Å": {"P–P": 2.17, "Sc–P": 2.78}, "neighbours": {"Sc": "8 P at 2.78 to 2.99 Å", "P1": "2 P at 2.19 Å (81° apart) and 2 Sc at 2.80 and 2.99 Å", "P2": "2 P at 2.17 and 2.21 Å (94° apart) and 2 Sc at 2.87 and 2.89 Å", "P3": "3 P (2 at 2.17 and 1 at 2.19 Å) and 1 Sc at 2.78 Å"}, "lowest_mixture_of_other_formulas": [{"formula": "P", "space_group": "P2/c", "share_of_atoms": 0.667, "formation_energy_eV_per_atom": -0.02, "lies_below_the_elements_reference": true}, {"formula": "ScP", "space_group": "Fm-3m", "share_of_atoms": 0.333, "formation_energy_eV_per_atom": -1.693, "structure_is_from": "the Materials Project"}], "energy_above_that_mixture_meV_per_atom": 44}, "structure": {"cell": {"a": 4.824, "b": 9.172, "c": 5.213, "beta": 103.18}, "sites": [["Sc", "2e", -0.0054, 0.25, 0.3465], ["P", "2e", 0.2624, 0.25, 0.8835], ["P", "4f", 0.2778, 0.5273, 0.4045], ["P", "4f", 0.3825, 0.5949, 0.04]], "relaxed_in": "r²SCAN", "before_relaxation": {"source": "a calculated one, made by putting other elements into a structure from the Materials Project or the Crystallography Open Database and relaxing it with the learned potential PET-OMat", "space_group": "P2_1/m", "cell": {"a": 4.798, "b": 9.168, "c": 5.232, "beta": 102.63}, "sites": [["Sc", "2e", 0.0001, 0.25, 0.3455], ["P", "2e", 0.2562, 0.25, 0.8825], ["P", "4f", 0.2757, 0.5279, 0.4054], ["P", "4f", 0.3817, 0.5961, 0.0383]]}}, "notes_on_the_results": {"notes": ["With a gap as narrow as this crystal's, r²SCAN can put the wrong valley lowest, as it does in Ge.", "Through its 8 P, Sc shares edges with 2 Sc, and corners with 2 Sc.", "The relaxed crystal is itself among the listed phases, one built by analogy.", "No moments survive from a start with parallel spins.", "The band gap is indirect, from the zone-boundary point k = (0.5, 0, 0) to a point near k = (0, 0.17, 0.5). The least direct gap lies at a point near k = (0, 0.19, 0.5). Here k is in the reciprocal axes of the conventional cell.", "In r²SCAN, a gap as narrow as this crystal's is often half the real one, or less."]}, "run_times": {"relaxation_and_ground_state": ["r²SCAN single point, 3 runs (12 atoms): from 13 s (40 k-points, spin-polarised) to 19 s (168 k-points) on 4 vCPUs (AMD EPYC), summing to 47 s.", "r²SCAN relaxation (12 atoms, 84 k-points, 6 steps): 12 s on 16 vCPUs (AMD EPYC).", "r²SCAN single point with band energies (12 atoms, 100 k-points, bands at 157 k-points): 10 s on 16 vCPUs (AMD EPYC).", "r²SCAN single point with band energies, 3 runs (12 atoms, 100 k-points): from 12 s (bands at 9 k-points) to 18 s (bands at 17 k-points) on 4 vCPUs (AMD EPYC), summing to 48 s.", "Together these used 12 vCPU-minutes."]}}